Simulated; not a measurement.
{"formula": "SrMg5Au2", "space_group": "Immm", "property": "plasma frequency and Fermi velocity", "method": {"name": "r²SCAN", "program": "The DFT code and BoltzTraP2 26.3.1", "known_error": "In our tests on 28 metals, its plasma frequencies missed the measured ones by 13% in the median and were mostly too high, most of all in the magnets Fe and FeSn, at 1.7 and 2.6 times the measured."}, "notes": ["BoltzTraP2 interpolated the bands from 1319 irreducible k-points. The sums over the Fermi surface are at 300 K, without spin–orbit coupling. The plasma frequency is Drude's, unscreened. All electrons are taken to have one mean free path λ, which isn't calculated. Correlations that make electrons heavier are left out."], "values": {"plasma_frequency_eV": 5.51, "rms_fermi_velocity_1e5_m_per_s": 7.57, "resistivity_times_mean_free_path_1e-16_ohm_m2": 13.0, "lowest_plasma_frequency_eV": 5.08, "highest_plasma_frequency_eV": 6.02, "resistivity_times_mean_free_path_along_best_axis_1e-16_ohm_m2": 10.8, "resistivity_times_mean_free_path_along_worst_axis_1e-16_ohm_m2": 15.7}, "structure": {"cell": {"a": 4.359, "b": 8.275, "c": 10.519}, "sites": [["Sr", "2a", 0, 0, 0], ["Mg", "2d", 0.5, 0, 0.5], ["Mg", "8l", 0, 0.1846, 0.3376], ["Au", "4j", 0.5, 0, 0.245]], "relaxed_in": "r²SCAN", "starting_structure": "a calculated one from the Alexandria database"}, "ground_state": {"method": "r²SCAN", "program": "dft", "energy_above_hull_meV_per_atom": 13, "magnetic_order": "none"}, "notes_on_the_results": {"notes": ["The plasma frequency is 6.02 eV along a, 5.38 along c and 5.08 along b, with a root mean square of 5.51. On their own k-mesh, these sums have 0.48 states per eV and atom at the Fermi level.", "The resistivity times λ is 10.8 × 10⁻¹⁶ Ω m² along a, 13.5 along c and 15.7 along b, with a harmonic mean of 13.0."]}, "run_times": {"this_property": ["r²SCAN single point with band energies (8 atoms, 288 k-points, bands at 78 k-points): 19 s on 4 vCPUs (AMD EPYC).", "r²SCAN single point with band energies, 6 runs (8 atoms, 288 k-points): from 9 s (bands at 192 k-points) to 28 s (bands at 1,319 k-points) on 16 vCPUs (AMD EPYC), summing to 95 s.", "BoltzTraP2, band interpolation and Boltzmann transport, 4 runs (8 atoms, 6 bands): from 9 s (78 irreducible k-points) to 24 s (1,319 irreducible k-points) on 4 vCPUs, summing to 54 s.", "Together these used 30 vCPU-minutes."]}}